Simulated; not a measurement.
{"formula": "La2Cu7Ga3", "space_group": "P2/m", "property": "electric field gradients and quadrupole couplings", "method": {"name": "r²SCAN", "program": "dft", "known_error": "In our tests on 74 crystals, 83 quadrupole couplings of various elements lay typically 10% from the measured ones, and within 25% four times in five, though small ones can be far off."}, "notes": ["The gradients are for atoms at rest. Vzz is the tensor's principal value of largest size. A coupling is the size of eQVzz/h, for the isotope's tabulated quadrupole moment Q (Stone, IAEA, INDC(NDS)-0833, 2021). A site's number counts its element's sites in the structure's order."], "caution": "Some of these results are doubtful; see the notes after them.", "structure": {"cell": {"a": 5.215, "b": 4.17, "c": 9.029, "beta": 90.72}, "sites": [["La", "2m", 0.2532, 0, 0.2495], ["Cu", "1b", 0, 0.5, 0], ["Cu", "1e", 0.5, 0.5, 0], ["Cu", "1f", 0, 0.5, 0.5], ["Cu", "2m", 0.2404, 0, 0.5825], ["Cu", "2m", 0.2507, 0, 0.9199], ["Ga", "1h", 0.5, 0.5, 0.5], ["Ga", "2n", 0.2371, 0.5, 0.7568]], "relaxed_in": "r²SCAN", "starting_structure": "a calculated one, made by putting other elements into a structure from the Materials Project or the Crystallography Open Database and relaxing it with the learned potential PET-OMat"}, "values": {"sites": {"La": {"Vzz_1e21_V_per_m2": 4.48, "asymmetry": 0.22, "isotope": "139La", "quadrupole_coupling_size_MHz": 22.3, "highest_NQR_line_MHz": 4.76}, "Cu1": {"Vzz_1e21_V_per_m2": 3.49, "asymmetry": 0.65, "Vzz_axis": "at 65° to its shortest bond (to Ga)", "isotope": "63Cu", "quadrupole_coupling_size_MHz": 18.5, "highest_NQR_line_MHz": 9.91}, "Cu2": {"Vzz_1e21_V_per_m2": 3.91, "asymmetry": 0.61, "Vzz_axis": "at 88° to its shortest bond (to Cu)", "isotope": "63Cu", "quadrupole_coupling_size_MHz": 20.8, "highest_NQR_line_MHz": 11.0}, "Cu3": {"Vzz_1e21_V_per_m2": -3.4, "asymmetry": 0.18, "Vzz_axis": "along b", "isotope": "63Cu", "quadrupole_coupling_size_MHz": 18.1, "highest_NQR_line_MHz": 9.09}, "Cu4": {"Vzz_1e21_V_per_m2": -2.8, "asymmetry": 0.81, "Vzz_axis": "along b", "isotope": "63Cu", "quadrupole_coupling_size_MHz": 14.9, "highest_NQR_line_MHz": 8.22}, "Cu5": {"Vzz_1e21_V_per_m2": -3.58, "asymmetry": 0.64, "Vzz_axis": "along b", "isotope": "63Cu", "quadrupole_coupling_size_MHz": 19.1, "highest_NQR_line_MHz": 10.2}, "Ga1": {"Vzz_1e21_V_per_m2": 4.14, "asymmetry": 0.31, "isotope": "69Ga", "quadrupole_coupling_size_MHz": 17.1, "highest_NQR_line_MHz": 8.68}, "Ga2": {"Vzz_1e21_V_per_m2": 2.62, "asymmetry": 0.63, "isotope": "69Ga", "quadrupole_coupling_size_MHz": 10.8, "highest_NQR_line_MHz": 5.76}}}, "ground_state": {"method": "r²SCAN", "program": "dft", "energy_above_hull_meV_per_atom": 15, "magnetic_order": "none"}, "notes_on_the_results": {"notes": ["By Löwdin's projections, Cu1's d orbitals hold 9.74 electrons, and dxy + dx²−y² − (dxz + dyz)/2 − dz² is −0.01, with z along the axis of Vzz; Cu2's d orbitals hold 9.75 electrons, and dxy + dx²−y² − (dxz + dyz)/2 − dz² is −0.01, with z along the axis of Vzz; Cu5's d orbitals hold 9.72 electrons, and dxy + dx²−y² − (dxz + dyz)/2 − dz² is +0.01, with z along the axis of Vzz. These counts move charge from anions to cations, so they compare only between sites with like neighbours, and to about 0.03 electron. A positive imbalance makes Vzz more positive, but uneven p orbitals, which aren't counted, often outweigh it.", "At La, Ga1 and Ga2, a coarser mesh of k-points may change the gradient by up to a quarter, or by 0.04 × 10²¹ V/m² where it is small.", "Where the asymmetry is near 1, Vzz's sign and axis say little."]}, "run_times": {"this_property": ["r²SCAN single point with electric field gradients, 2 runs (12 atoms): 30 s (448 k-points) and 51 s (936 k-points) on 16 vCPUs (AMD EPYC).", "r²SCAN single point (12 atoms, 448 k-points): 31 s on 16 vCPUs (AMD EPYC).", "Together these used 30 vCPU-minutes."]}}